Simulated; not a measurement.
{"formula": "YBiTe", "space_group": "P4/nmm", "property": "band gap", "method": {"name": "HSE06, without phonons or spin–orbit coupling, but for the values that name the coupling", "program": "dft", "known_error": "In our tests HSE06 closed several narrow gaps, of up to 0.3 eV, and an optical one of 0.75 eV. A zero can also be false where the real crystal has a lower symmetry."}, "notes": ["The calculation keeps the crystal's symmetry, so it could miss a gap that needs orbitals or charges to order, or atoms to pair."], "values": {"band_gap_eV": 0.0, "band_gap_with_spin_orbit_eV": 0.0}, "structure": {"origin_choice": 2, "cell": {"a": 4.36, "c": 9.325}, "sites": [["Y", "2c", 0.25, 0.25, 0.2846], ["Bi", "2a", 0.75, 0.25, 0], ["Te", "2c", 0.25, 0.25, 0.6248]], "relaxed_in": "r²SCAN+rVV10", "starting_structure": "a calculated one from the Alexandria database"}, "ground_state": {"method": "r²SCAN+rVV10", "program": "dft", "energy_above_hull_meV_per_atom": 0, "band_gap_eV": 0.0, "band_gap_with_spin_orbit_eV": 0.0, "magnetic_order": "none"}, "notes_on_the_results": {"notes": ["The valence and conduction bands overlap, by at least 0.38 eV.", "When HSE06 is made self-consistent with spin–orbit coupling, any gap is still under 0.05 eV."]}, "run_times": {"this_property": ["HSE06 single point with band energies (6 atoms, 72 k-points, bands at 12 k-points): 18 s on 16 vCPUs (AMD EPYC).", "HSE06+SOC single point with band energies (6 atoms, 72 k-points, bands at 4 k-points): 1.8 min on 16 vCPUs (AMD EPYC).", "Together these used 34 vCPU-minutes."]}}